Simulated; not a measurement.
{"formula": "ScAlTeO6", "space_group": "P-31c", "property": "point defect", "of": {"defect": "N on O's site"}, "method": {"name": "r²SCAN supercell at one k-point, searched from several starting structures in PBEsol, corrected for its size, and set against HSE06's band edges", "program": "VASP 6.6.1, with our DFT code for the band edges and the permittivity, and pydefect 0.10.1 for the correction", "known_error": "Twenty-four acceptors' levels were 0.26 eV from measured ones on average, and mostly too deep; formation energies were 0.5 eV off for Schottky and Frenkel pairs, nearly all in halides, and a like calculation of neutral oxygen vacancies was 0.8 eV off."}, "notes": ["Charges from +3 to −1 were calculated, in a supercell of 72 atoms whose images lie 9.9 Å apart. There, at one mean-value k-point, away from Γ, VASP relaxed 15 defect structures with PBEsol, and then, with r²SCAN, the best at each charge that the defect held. A relaxation stops, often at its first step in the second functional, once it is predicted to gain under 4 meV more in the first or 8 meV in the second, and that gain is counted. One that runs out of steps may have up to 50 meV left. The size correction (after Kumagai and Oba) uses a static permittivity of 13.3 to 13.4 by axis.", "N₂ and O₂ are taken as no richer than at 1000 K and 1 bar, and all else is at 0 K.", "The remaining notes are on the crystal's structure and ground state.", "The gap in r²SCAN is typically 20 to 30% too narrow, by our tests."], "caution": "Some of these results are doubtful; see the notes after them.", "structure": {"cell": {"a": 4.957, "c": 9.149}, "sites": [["Sc", "2b", 0, 0, 0], ["Al", "2c", "1/3", "2/3", 0.25], ["Te", "2d", "2/3", "1/3", 0.25], ["O", "12i", 0.0026, 0.355, 0.1361]], "relaxed_in": "r²SCAN", "starting_structure": "a calculated one from the Alexandria database"}, "values": {"host_band_gap_eV": 5.29, "stable_charges": null, "transition_levels": [{"charges": "+3/+2", "above_valence_band_eV": 0.9, "below_conduction_band_eV": 4.39}, {"charges": "+2/+1", "above_valence_band_eV": null, "below_conduction_band_eV": null}, {"charges": "+1/0", "above_valence_band_eV": null, "below_conduction_band_eV": null}, {"charges": "0/-1", "above_valence_band_eV": 2.91, "below_conduction_band_eV": 2.38}], "formation_energy_with_fermi_level_at_valence_band_top_eV": {"+3": 0.41, "+2": 1.31, "+1": null, "0": 4.2, "-1": 7.11}, "formation_energy_with_fermi_level_in_mid_gap_eV": 4.2, "growth_for_these_energies": {"favours_the_defect": "most", "chemical_potentials_from_elements_at_0_K_eV": {"N": -1.03, "O": -1.5}, "in_equilibrium_with": ["the phases into which the crystal would decompose, in its place", "N₂ gas at 1000 K and 1 bar", "solid Sc₂TeO₆ from the Materials Project", "solid Sc₂Te₅O₁₃ from the Materials Project", "solid Sc₆TeO₁₂ (structure by analogy)"]}, "unpaired_electrons": {"+3": 0, "+2": 1, "+1": 0, "0": 1, "-1": 0}, "capture_of_a_carrier": {"charge_before": -1, "captures": "hole", "zero_phonon_line_eV": 2.91, "relaxation_energy_eV": 1.14, "mean_phonon_energy_meV": 63, "huang_rhys_factor": 18.0, "classical_barrier_to_nonradiative_capture_eV": 0.69, "emission_peak_if_radiative_eV": 1.78, "emission_width_at_300_K_eV": 0.69}}, "ground_state": {"method": "r²SCAN", "program": "our DFT code", "energy_above_hull_meV_per_atom": 24, "magnetic_order": "none"}, "notes_on_the_results": {"notes": ["Aligned by the mean electrostatic potential, HSE06's valence-band top lies 0.84 eV below r²SCAN's, and its conduction-band bottom 0.46 eV above r²SCAN's, whose gap is 3.99 eV with the supercell's settings. These values leave out spin–orbit coupling, which hardly changes the ground state's gap. Unless it is said below, a deep level stays put while those edges move, so its depth changes by that edge's shift.", "At a charge of −1, it has 1 Te at 1.89 Å, 1 Al at 1.90 Å and 1 Sc at 2.04 Å, where O had 1 Al at 1.90 Å, 1 Te at 1.92 Å and 1 Sc at 2.15 Å. At a charge of 0, with one unpaired electron and 76% of the atoms' spin on one N, it has 1 Al at 1.95 Å, 1 Te at 1.97 Å and 1 Sc at 2.19 Å, where O had 1 Al at 1.90 Å, 1 Te at 1.92 Å and 1 Sc at 2.15 Å. At a charge of +2, with one unpaired electron and 85% of the atoms' spin on one N and one O, it has 1 O at 1.33 Å and 1 Sc at 2.30 Å, where O had 1 Al at 1.90 Å, 1 Te at 1.92 Å and 1 Sc at 2.15 Å (of which 1 Al is now 2.51 Å away and 1 Te is now 2.22 Å away), and lies 0.7 Å off the site, and one O atom has moved 0.9 Å towards the defect's site. At a charge of +3, it has 1 O at 1.23 Å and 1 Sc at 2.32 Å, where O had 1 Al at 1.90 Å, 1 Te at 1.92 Å and 1 Sc at 2.15 Å (of which 1 Al is now 2.77 Å away and 1 Te is now 2.30 Å away), and lies 0.8 Å off the site, and one O atom has moved 1.0 Å towards the defect's site.", "These energies put the crystal 24 meV per atom above its competing phases of other formulas, which is within the functional's error, so it is taken as level with them, which narrows the chemical potentials' range or fixes them.", "At a charge of −1 the defect can capture a hole from the valence-band top, which frees 2.91 eV. The atoms then move, by 2.0 amu^½ Å in mass-weighted distance, and give 1.14 eV to phonons, so the emission peaks at 1.78 eV. Of that relaxation, 0.39 eV is the correction for the cell's size, mostly for the ions' polarisation beyond it. The motion and its forces are only those within the cell. By the forces that set off that motion, the phonons' mean energy is 63 meV, and so the Huang–Rhys factor is 18. That makes the band 0.63 eV wide at half its height in the cold, and 0.69 eV at 300 K. The two states' parabolas cross 0.69 eV up, which is the classical barrier to capture without light. Any error in HSE06's gap passes into these energies. Stiff modes rule the phonons' mean energy, so the Huang–Rhys factor is a lower bound. The hole is taken from its band's edge, though by this method it first traps itself in this crystal, by 0.75 eV, which would lower the zero-phonon line by as much. In our tests in GaN, this method's emission peaks were 0.15 to 0.9 eV too low.", "The closed shell at a charge of +1 came out unstable beside a stable open one, from whose structure it wasn't started. So a lower form or spin of it may have been missed, and its energy and levels aren't settled.", "These numbers aren't settled, and are only for information. The charges that came out stable are +3, +2, 0 and −1. With the Fermi level at the valence-band top, the formation energy came out at 3.09 eV at a charge of +1. Counted from the valence-band top, the runs put the level (+2/0) at 1.45 eV.", "Its structure at a charge of +1 isn't described here, and may differ by bonds that are broken or made. Only the nearest neighbours are listed, so longer bonds may be left out. HSE06 often makes so wide a gap too narrow, by a few tenths of an eV or, in the widest, by over 2 eV, so levels may lie further from one edge or both than is given, and one just inside the true gap may be missed. The edges' error also passes into the formation energies of charged states, and of those with a shallow or localised carrier."]}, "run_times": {"this_property": ["Our DFT code, r²SCAN single point (18 atoms, 75 k-points): 7 s on 4 vCPUs (AMD EPYC).", "Our DFT code, HSE06 single point with band energies (18 atoms, 32 k-points, bands at 3 k-points): 35 s on 16 vCPUs (AMD EPYC).", "Our DFT code, r²SCAN single point with band energies (18 atoms, 144 k-points, bands at 4 k-points): 12 s on 4 vCPUs (AMD EPYC).", "Our DFT code, r²SCAN DFPT Γ-point phonons, permittivity and Born charges with their ground state (18 atoms, 75 k-points, further k-points of its own for the field's response): 35 s on 16 vCPUs (AMD EPYC).", "pydefect, finite-size charge corrections, 17 runs: 2 to 3 s each on 4 vCPUs (AMD EPYC), summing to 36 s.", "Its runs, timed or not, include those on the perfect crystal, and any on an element, but not those behind its hull of competing phases."]}}